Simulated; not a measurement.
{"formula": "SrVHTeO6", "space_group": "P2_1/c", "property": "lattice thermal conductivity", "of": {"temperature_K": 300}, "method": {"name": "the phonons' Boltzmann equation with three-phonon, four-phonon and isotope scattering, and wave-like tunnelling between branches, on forces from r²SCAN", "program": "The DFT code, and phono3py 4.13, with our own scripts for the force constants, the four-phonon rates and the isotopes' scattering", "known_error": "In our test of r²SCAN near 300 K on 44 crystals that are bonded in three dimensions, it lay typically 13% above single crystals' measured values and 50% above polycrystals', and one in ten was off by a factor of 2. None of those was a metal or a magnet, or held hydrogen. Our first tests had four-phonon rates from the quartic constants alone. With this record's method, on r²SCAN's or r²SCAN+rVV10's forces from the DFT code, 68 crystals' conductivities near 300 K lay a median of 12% above their measured values, and missed them by a factor of 1.3 on average. Most of those have no molecular ion."}, "notes": ["The crystal is taken as perfectly ordered, and any mixing of its elements on one kind of site, as in a solid solution, would usually lower the conductivity, and greatly if their masses differ widely.", "The conductivity is a mean over directions, for the perfect lattice as it is at 0 K, whether or not that survives to this temperature.", "The force constants were fitted to the forces in 70 randomly displaced supercells, with Born charges found by perturbation theory with r²SCAN.", "The strongest bonds set the cubic forces' share, which says little of a loosely held atom.", "The carriers' medians are weighted by the heat that each mode carries, and that of the free path needn't be the product of the other two. These medians follow whichever modes still carry the heat, so more scattering can raise them.", "The carriers' speed along a direction is only its part that way, and the figures that name no direction are of the mean.", "Branches are counted from the lowest at each wavevector.", "The phonons' mesh has 105 wavevectors, and a listed mode's share of the heat is that of all its equivalent wavevectors together. The modes nearest Γ also stand for the longer waves that the mesh misses, so their shares, and those of the lowest frequencies, depend on the mesh.", "Tunnelling between branches is in the conductivity, and is left out of the shares of the heat and of the medians.", "Hydrogen's zero-point motion is large, and its effect on the force constants is left out. In our test, r²SCAN gave LiH 1.5 times its measured conductivity, and NaH 3 times a pressed pellet's.", "Wavevectors q are in the reciprocal axes of the conventional cell.", "The values leave out spin–orbit coupling.", "The remaining notes are on the crystal's structure and ground state.", "In our tests on thirteen oxides of pentavalent V, the gap in r²SCAN was from 13% narrower than the measured one to 30% wider, and more often wider."], "structure": {"cell": {"a": 7.011, "b": 6.848, "c": 12.049, "beta": 101.08}, "sites": [["Sr", "4e", 0.0958, 0.0201, 0.3377], ["V", "4e", 0.3429, 0.1605, 0.6407], ["H", "4e", 0.0844, 0.5409, 0.4075], ["Te", "4e", 0.3055, 0.6592, 0.5784], ["O", "4e", 0.0855, 0.6377, 0.641], ["O", "4e", 0.1648, 0.661, 0.4224], ["O", "4e", 0.2109, 0.1922, 0.7399], ["O", "4e", 0.22, 0.5178, 0.0516], ["O", "4e", 0.3487, 0.1239, 0.0591], ["O", "4e", 0.4371, 0.5751, 0.8024]], "relaxed_in": "r²SCAN", "starting_structure": "a calculated one from the Materials Cloud three-dimensional crystals database, as copied in the data set Massive Atomic Diversity"}, "values": {"conductivity_W_per_m_K": 1.6, "conductivity_by_axis_W_per_m_K": {"a": 1.2, "b": 2.5, "c": 1.1}, "isotopically_pure_conductivity_W_per_m_K": 1.6, "conductivity_in_100_nm_grains_W_per_m_K": 1.4, "conductivity_by_axis_within_one_100_nm_grain_W_per_m_K": {"a": 1.1, "b": 2.2, "c": 0.93}, "frequency_below_which_heat_is_carried_in_100_nm_grains_cm-1": {"50%": 50, "90%": 265}, "percent_of_heat_by_the_lowest_three_branches_in_100_nm_grains": 53, "lattice_thermal_diffusivity_mm2_per_s": 0.78, "isochoric_heat_capacity_MJ_per_m3_K": 2.08, "heat_carriers": {"median_free_path_nm": 13, "median_speed_km_per_s": 2.2, "median_lifetime_ps": 5.8, "percent_of_heat_capacity_that_carries_half_the_heat": 0.87}, "heat_carriers_along_the_best_direction": {"median_speed_km_per_s": 1.8, "median_lifetime_ps": 4.5, "percent_of_heat_capacity_that_carries_half_the_heat": 0.93}, "heat_carriers_along_the_worst_direction": {"median_speed_km_per_s": 1.7, "median_lifetime_ps": 9.4, "percent_of_heat_capacity_that_carries_half_the_heat": 0.2}, "frequency_below_which_heat_is_carried_cm-1": {"50%": 46, "90%": 214}, "percent_of_heat_by_frequency_cm-1": {"0 to 50": 56, "50 to 100": 25, "100 to 150": 6, "150 to 200": 3, "200 to 250": 2, "250 to 300": 2, "300 to 350": 1, "350 to 400": 1, "over 400": 4}, "percent_of_heat_by_branch": {"1": 21, "2": 23, "3": 15, "4": 4, "5": 8, "6": 2, "7 to 120": 27}, "modes_that_carry_the_most_heat": [{"branch": 5, "at": "q = (0, 1/7, 1/3)", "equivalent_wavevectors": 4, "frequency_cm-1": 50, "speed_km_per_s": 4.0, "lifetime_ps": 6.3, "percent_of_heat": 3.8}, {"branch": 2, "at": "q = (0, 1/7, 0)", "equivalent_wavevectors": 2, "frequency_cm-1": 18, "speed_km_per_s": 2.6, "lifetime_ps": 35, "percent_of_heat": 3.6}, {"branch": 2, "at": "q = (0, 1/7, 1/3)", "equivalent_wavevectors": 4, "frequency_cm-1": 29, "speed_km_per_s": 2.6, "lifetime_ps": 13, "percent_of_heat": 3.2}, {"branch": 2, "at": "q = (0, 0, 1/3)", "equivalent_wavevectors": 2, "frequency_cm-1": 23, "speed_km_per_s": 2.4, "lifetime_ps": 22, "percent_of_heat": 3.0}, {"branch": 3, "at": "q = (0, 1/7, 0)", "equivalent_wavevectors": 2, "frequency_cm-1": 37, "speed_km_per_s": 5.0, "lifetime_ps": 7.7, "percent_of_heat": 3.0}, {"branch": 3, "at": "q = (0, 0, 1/3)", "equivalent_wavevectors": 2, "frequency_cm-1": 33, "speed_km_per_s": 3.2, "lifetime_ps": 12, "percent_of_heat": 2.8}, {"branch": 1, "at": "q = (0, 1/7, 0)", "equivalent_wavevectors": 2, "frequency_cm-1": 16, "speed_km_per_s": 2.4, "lifetime_ps": 31, "percent_of_heat": 2.7}, {"branch": 3, "at": "q = (1/5, 1/7, 0)", "equivalent_wavevectors": 4, "frequency_cm-1": 50, "speed_km_per_s": 3.5, "lifetime_ps": 5.0, "percent_of_heat": 2.4}], "heat_capacity_weighted_anharmonic_linewidth_percent_of_frequency": 3.5, "cubic_forces_at_classical_thermal_displacements_percent_of_harmonic": 16, "four_phonon_percent_of_heat_carrying_phonons_scattering": 7, "tunnelling_percent_of_conductivity": 25}, "ground_state": {"method": "r²SCAN", "program": "dft", "energy_above_hull_meV_per_atom": 0, "magnetic_order": "none"}, "notes_on_the_results": {"notes": ["The isotopes' scattering is by Tamura's formula, with each atom's density of modes from our own sum over 8,333 wavevectors, in place of phono3py's widths.", "The four-phonon rates are our own sum of the golden rule. Beside the quartic constants, their amplitude has the cubic ones in second order, which cancel much of the quartic term where stiff bonds swing.", "Resonances, which the three-phonon rates already count, are subtracted from the four-phonon ones, and a rate that then falls below zero is set to zero.", "The conductivity along c may not be converged, since the mesh of phonons has no more wavevectors along c than the coarser one that checks it.", "The conductivity would be 7% higher without four-phonon scattering, and unchanged in the relaxation-time approximation.", "Our own correction for the longest sound waves, which phono3py's mesh samples poorly, gives 13% of the conductivity.", "The grains' walls are taken to scatter every phonon. The conductivity in grains includes 0.41 W/(m K) of tunnelling, which was calculated again with the walls' scattering added to the modes' widths. The values by axis within one grain include tunnelling.", "Tunnelling isn't calculated again for the mean values without four-phonon scattering and with one isotope of each element, but is held at 0.41 W/(m K).", "By the fitted force constants, the lowest optical mode at Γ is 52 cm⁻¹, with 34% of its kinetic energy on Sr, 29% on Te, 24% on O and 13% on V; and the lowest mode of the waves that double the cell, at q = (0, 0, 1/2), is 32 cm⁻¹, moving the atoms mostly along a, with 34% of its kinetic energy on Te, 27% on Sr, 25% on O and 13% on V. Under 40 cm⁻¹ the fit can be off by tens of cm⁻¹, and can hide a weak instability. A mode can be low because its atoms are heavy, so these shares needn't show which atom is held most loosely.", "A separate calculation of its harmonic spectrum, by frozen waves, found no imaginary mode at its own wavevectors."]}, "run_times": {"this_property": ["Drawing of randomly displaced supercells: 5 s on 4 vCPUs (AMD EPYC).", "r²SCAN single point, 74 runs: from 10 s (120 atoms, 2 k-points) to 1.8 min (200 atoms, 6 k-points) on 16 vCPUs (Intel Xeon), summing to 38 min.", "r²SCAN DFPT permittivity and Born charges with their ground state (40 atoms, 18 k-points, further k-points of its own for the field's response): 49 s on 16 vCPUs (Intel Xeon).", "phono3py and our own script, phonon Boltzmann transport with three-phonon scattering and randomly sampled four-phonon processes, after a fit of force constants to given forces (40 atoms, 105 three-phonon q-points): 44 min on 16 vCPUs (AMD EPYC).", "Together these used 22 vCPU-hours."]}}